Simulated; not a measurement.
{"formula": "TmCd3", "space_group": "Cmcm", "property": "optical response and colour of a metal", "method": {"name": "r²SCAN", "program": "our DFT code", "known_error": "In our tests on 21 metals, its reflectance near 633 nm missed the measured one by 4 percentage points in the median, but by 19 to 28 in copper, TiN and AuAl₂, and in an earlier test by 38 in VN."}, "notes": ["The spectrum is that of independent particles, without local fields or spin–orbit coupling. The free electrons' damping isn't calculated, but taken as 0.1 eV. The transitions between bands are smeared by 0.1 eV, and their lifetimes, which would smooth peaks and dips, are left out.", "A reflectance is a flat surface's at normal incidence, and the colour is that of its mirror reflection in daylight. They and ε are means over polarisations. The film is free-standing and has that mean ε, and the sunlight is AM1.5G. The sphere is far smaller than the wavelength, and a value for a range is a mean over photon energy.", "The 4f electrons of Tm are held in the core, so every transition from or to them is missing.", "The lowest plasmon is taken as the first energy at which ε₁ rises through zero with an ε₂ under 2, or under 5 if that zero is sharp. The strongest peak of energy loss can lie far higher. Over 8 eV ε₁ often grazes zero, so the plasmon can be many eV wide, and another zero could have counted. Its energy hasn't been tested against measurement.", "The remaining notes are on the crystal's structure and ground state.", "Tm is calculated as trivalent, with its 4f electrons held in the core, so their moment and levels are left out. Its PAW file is pslibrary's, regenerated with an added f projector that was set by agreement with VASP."], "caution": "The crystal's structure or ground state is in some doubt; see the notes after the results.", "structure": {"cell": {"a": 7.092, "b": 10.674, "c": 4.785}, "sites": [["Tm", "4c", 0, 0.1325, 0.25], ["Cd", "4c", 0, 0.677, 0.25], ["Cd", "8g", 0.2149, 0.4047, 0.25]], "relaxed_in": "r²SCAN", "starting_structure": "a measured one from the Crystallography Open Database"}, "values": {"unscreened_plasma_energy_of_free_electrons_eV": 4.95, "least_unscreened_plasma_energy_over_polarisations_eV": 4.15, "polarisation_of_plasmon_and_onset": "along c", "lowest_plasmon_eV": 10.6, "interband_onset_eV": null, "reflectance_percent": {"450 nm": 55, "550 nm": 59, "633 nm": 61, "650 nm": 62}, "permittivity_at_633_nm": {"ε1": -8.1, "ε2": 16}, "interband_ε2": {"0.5 eV": 63, "0.75 eV": 45, "1 eV": 33, "1.25 eV": 30, "1.5 eV": 24, "2 eV": 15, "3 eV": 12, "5 eV": 5.4}, "plasmonic_quality_−ε1/ε2_at_633_nm": 0.5, "colour_CIELAB": {"L*": 81, "a*": 0, "b*": 3, "C*": 3}, "sunlight_absorbed_by_an_opaque_piece_percent": 35, "daylight_through_a_10_nm_film_percent": 27, "width_of_hyperbolic_range_eV": 0.0, "absorption_of_a_small_sphere_in_water_um2_per_um3": {"400 to 700 nm": 18, "700 to 1350 nm": 5.0}, "mean_interband_ε2_from_800_to_2500_nm": 37}, "ground_state": {"method": "r²SCAN", "program": "our DFT code", "energy_above_hull_meV_per_atom": 0, "magnetic_order_without_4f_moments": "none"}, "notes_on_the_results": {"notes": ["The free electrons' plasma energy is 4.95 eV (4.1 along a, 4.9 along b and 5.7 along c). The plasmon is given for light polarised along c, where the crystal conducts best. That polarisation's ε₁ first rises through zero at 2.00 eV, but with an ε₂ of 14 that is too damped to count as a plasmon. The lowest zero that is sharp, or has little loss, is the plasmon at 10.60 eV.", "For light polarised along c, the ε₂ of the transitions between bands is already over 1 at 0.3 eV, the lowest energy that is looked at, so no onset is given. A clear window, in which it stays under 1 just above the plasmon, is looked for only where the plasmon lies under 5 eV.", "At 633 nm, by axis, ε is −8.8 + 17i along a, −14 + 18i along b and −1.5 + 14i along c. Depending on the polarisation, it reflects 63% along a, 70% along b and 50% along c, a contrast of 20 points.", "The absorption of a small sphere of it in water has no strong, clear peak between 0.5 and 5 eV, but rises to 98 μm² per μm³ by 5 eV. The sphere's plasmon needs ε₁ near −3.5 and a small ε₂.", "From 2.01 eV to 2.34 eV, ε₁ is negative for one polarisation and positive for another. But to count as hyperbolic it has to be larger in size than ε₂ in both, and no such range is 0.05 eV wide. Within that stretch it comes nearest at 2.12 eV, where ε is −6.4 + 15i along a, −13 + 13i along b and 3.9 + 16i along c.", "The remaining notes are on the crystal's structure and ground state.", "Only estimates put some other structures of this formula higher, so one may still be lower. They rest on stored DFT results in VASP's r²SCAN, shifted by a fit to the scale of our DFT code's r²SCAN. Only the shift depends on structures that a learned potential relaxed."]}, "run_times": {"this_property": ["Our DFT code, r²SCAN single point with independent-particle optics (8 atoms, 336 k-points, 62 empty bands): 39 min on 4 vCPUs (AMD EPYC)."]}}